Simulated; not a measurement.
{"formula": "LiBiF6", "space_group": "R-3", "property": "effective masses", "method": {"name": "r²SCAN without spin–orbit coupling or phonons, as the bare bands' conductivity masses, averaged over each edge's carriers at 300 K", "program": "The DFT code and BoltzTraP2 26.3.1", "known_error": "We have no test on bands as narrow as its holes', whose masses depend strongly on the functional, and whose real carriers often hop as small polarons, while in our tests the electrons' masses of 12 semiconductors were 8% off HSE06's."}, "notes": ["A carrier's mass is the harmonic mean over directions.", "The distance to the next band is the least at one k-point, among the states within 0.1 eV of the edge.", "Spin–orbit coupling on its heavy atoms can change the masses markedly.", "Coordinates of k are in the reciprocal axes of the conventional cell.", "The remaining notes are on the crystal's structure and ground state.", "The gap of a halide in r²SCAN is typically 25 to 35% too narrow, by our tests."], "structure": {"cell": {"a": 5.113, "c": 14.006}, "sites": [["Li", "3a", 0, 0, 0], ["Bi", "3b", 0, 0, 0.5], ["F", "18f", 0.0001, 0.3627, 0.7505]], "relaxed_in": "r²SCAN", "starting_structure": "a calculated one from the Materials Project"}, "values": {"electron_mass_mₑ": 1.4, "electron_masses_by_direction_mₑ": {"in the ab plane": 1.5, "along c": 1.2}, "electron_density_of_states_mass_mₑ": 1.3, "effective_density_of_conduction_states_at_300_K_per_cm3": 3.8e+19, "conduction_bottom_at": "Γ", "distance_to_the_next_conduction_band_eV": "over 5", "hole_mass_mₑ": 12, "hole_masses_by_direction_mₑ": {"in the ab plane": 11, "along c": 16}, "hole_density_of_states_mass_mₑ": 33, "effective_density_of_valence_states_at_300_K_per_cm3": 4.8e+21, "valence_top_at": "near k = (0.25, −0.09, 0.29)", "distance_to_the_next_valence_band_eV": 0.0}, "ground_state": {"method": "r²SCAN", "program": "dft", "energy_above_hull_meV_per_atom": 0, "magnetic_order": "none"}, "notes_on_the_results": {"notes": ["Electrons, whose edge lies at Γ: 1.47 mₑ in the ab plane and 1.25 along c, with a harmonic mean of 1.39. Their density-of-states mass, with all bands and valleys, is 1.32 mₑ. At the edge's own wavevector, the next band lies 7.38 eV higher. Among the states within 0.1 eV of the edge, that vertical distance falls to about 7.01 eV."]}, "run_times": {"this_property": ["r²SCAN single point with band energies, 3 runs (8 atoms, 98 k-points): from 4 s to 7 s (both of those: bands at 78 k-points) on 4 vCPUs (AMD EPYC), summing to 16 s.", "r²SCAN single point with band energies, 3 runs (8 atoms, 98 k-points): from 6 s (bands at 302 k-points) to 8 s (bands at 320 k-points) on 16 vCPUs (AMD EPYC), summing to 20 s.", "BoltzTraP2, band interpolation and Boltzmann transport (8 atoms, 8 bands, 426 irreducible k-points): 10 s on 4 vCPUs (AMD EPYC).", "Together these used 7.1 vCPU-minutes."]}}